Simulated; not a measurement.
{"formula": "Ba3YIr2O9", "space_group": "P6_3/mmc", "property": "orbital make-up of the electronic states", "method": {"name": "r²SCAN, with Löwdin's projections of the states", "program": "our DFT code", "known_error": "In our tests on 61 crystals, our DFT code and VASP agreed within 0.05 eV on a centre and 1 point on a share nine times in ten, but another choice of orbitals often changes a share by 10 to 60% of itself, and typically moves a centre by 0.1 eV, or by 0.3 for an early metal's d and 0.7 for a metal's p."}, "notes": ["Our DFT code projects the states on free atoms' orbitals, made orthogonal by Löwdin's method, and our own script averages over energy, so counts and shares are approximate.", "A shell's centre is the mean energy of the middle 80% of its filled states, over all its element's atoms, and its marks are the means around their 10% and 90% points. Its count includes its share of the bonds, so a formally empty shell has one too.", "What a shell has below the lowest energy that is counted, as in the 2s bands of N, O and F, is left out, so its count can be short.", "Energies are from the Fermi level, and states are counted down to −12 eV, or −17 for Ba 5p. A shell may have gaps between its marks, so its centre is a mean and needn't be a level. Weight in a distant band can pull a mark far out, and the centre too.", "Densities of states are of both spins, and are converged to about 5%, except beside narrow peaks and in dips. Those at the Fermi level are averaged over about 0.1 eV, so beside a steep edge they take in its tail.", "The rest of the states lies in shells that aren't named, such as most elements' outer s, or in no orbital, as between the atoms. Most metals' empty p shells aren't projected on, so their neighbours' counts and shares take in part of that weight.", "The empty d shell of Ba is projected on for the shares, and not for the counts.", "The d shells of Ba and Y are wide enough to take in part of the neighbours' states, so their weight in the filled states and at the Fermi level can be too high.", "These states are calculated without spin–orbit coupling, which would split Ba 5p and Ir 5d.", "The remaining notes are on the crystal's structure and ground state.", "Without a U, r²SCAN can turn an insulating oxide or halide with moments into a metal.", "r²SCAN can give a metal moments that are too large, or that the real one lacks, and can choose the wrong order."], "caution": "The crystal's structure or ground state is in some doubt; see the notes after the results.", "structure": {"cell": {"a": 5.885, "c": 14.542}, "sites": [["Ba", "2b", 0, 0, 0.25], ["Ba", "4f", "1/3", "2/3", 0.0926], ["Y", "2a", 0, 0, 0], ["Ir", "4f", "1/3", "2/3", 0.6648], ["O", "6h", 0.5086, 0.0172, 0.25], ["O", "12k", 0.1766, 0.3532, 0.5873]], "relaxed_in": "r²SCAN", "starting_structure": "a calculated one from the Materials Project"}, "values": {"filled_shells": {"Ba 5p": {"electrons_per_atom": 5.9, "centre_eV": -12.14, "lower_mark_eV": -12.4, "upper_mark_eV": -11.4}, "Y 4d": {"electrons_per_atom": 1.3, "centre_eV": -3.74, "lower_mark_eV": -6.3, "upper_mark_eV": -1.2}, "Ir 5d": {"electrons_per_atom": 6.5, "centre_eV": -4.26, "lower_mark_eV": -7.0, "upper_mark_eV": -0.3}, "O 2p": {"electrons_per_atom": 5.0, "centre_eV": -3.56, "lower_mark_eV": -6.3, "upper_mark_eV": -1.5}}, "states_at_the_fermi_level_per_eV_per_atom": 0.29, "mean_states_per_eV_per_atom_in_ranges_from_the_fermi_level": {"−1.5 to 0 eV": 0.38, "−0.3 to 0 eV": 0.55, "0 to 0.3 eV": 0.21, "0 to 1.5 eV": 0.13}, "shares_at_the_fermi_level_percent": {"Ir 5d": 48, "O 2p": 47, "Ba 5d": 3, "the rest": 2}, "states_at_the_fermi_level_per_eV_per_atom_of_its_element": {"Ba 5d": 0.045, "Y 4d": 0.021, "Ir 5d": 1.02, "O 2p": 0.22}}, "ground_state": {"method": "r²SCAN", "program": "our DFT code", "energy_above_hull_meV_per_atom": 0, "magnetic_order": "ferromagnetic", "kind_of_order_is_decided_in_this_method": false}, "notes_on_the_results": {"notes": ["Within 1.5 eV of the Fermi level the density of states, per eV and atom and averaged over about 0.1 eV, is highest (0.68) at −0.45 eV. It stays above half of that from −0.72 to −0.03 eV. Within 1.5 eV of the Fermi level it is lowest (0.000) at the upper end of that range.", "The remaining notes are on the crystal's structure and ground state.", "The magnetic order is undecided, since the lowest states are too close to rank with confidence.", "Spin–orbit coupling takes the ground state's density of states at the Fermi level from 0.29 to 0.36 per eV per atom."]}, "run_times": {"this_property": ["Our DFT code, r²SCAN single point with density of states, 2 runs (30 atoms, 147 k-points, 845-point k-mesh for the density of states, spin-polarised): 64 to 65 s each on 16 vCPUs (AMD EPYC).", "Of these, the runs added for the analysis of the shells (methods run: r²SCAN) used 17 vCPU-minutes.", "Of these, the runs added for the analysis of the Fermi level (methods run: r²SCAN) used 17 vCPU-minutes.", "A calculation may also rest on runs that weren't added for it."]}}